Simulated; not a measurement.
{"formula": "RbNaPtCl6", "space_group": "P312", "property": "relaxed structure and formation energy", "method": {"name": "r²SCAN+rVV10", "program": "dft"}, "notes": ["A learned potential took the relaxation's first steps, and DFT finished it. No distortion of lower symmetry was looked for, except any that an order of spins or orbitals brings, so the crystal may be unstable against one.", "The values with spin–orbit coupling rest on a further run, with no atom moved. All the others leave it out.", "The hull is built from a list of measured and predicted phases of these elements, in the same method. Most of those were relaxed by a learned potential and then loosely by DFT, which in a few left the potential's cell as it was.", "In our tests the cohesive energies of 22 transition metals missed by 0.4 eV per atom on average, and a compound carries its elements' errors in proportion.", "The formation energy is relative to bcc Rb, bcc Na, fcc Pt and Cl₂ molecules.", "Our list of phases has no other structure of this formula, so none was compared.", "In our tests on compounds of Rh, Ir, Pd, Pt or Au with oxygen or a halogen, the gap in r²SCAN+rVV10 was typically 30 to 50% narrower than HSE06's, which may itself be too wide.", "With spin–orbit coupling a gap in r²SCAN+rVV10 is usually too narrow, so it needn't be nearer the real one than the gap without."], "values": {"formation_energy_eV_per_atom": -1.383, "energy_above_hull_meV_per_atom": 85, "cohesive_energy_eV_per_atom": 3.16, "band_gap_eV": 2.48, "gap_is_direct": false, "least_direct_gap_eV": 2.5, "density_g_per_cm3": 3.2, "volume_Å3_per_atom": 29.79, "magnetic_order": "none", "formation_energy_with_spin_orbit_eV_per_atom": -1.389, "band_gap_with_spin_orbit_eV": 2.35, "least_direct_gap_with_spin_orbit_eV": 2.35, "dimensions_of_bonding": 3, "is_polar": false, "nearest_neighbours_Å": {"Pt–Cl": 2.33, "Na–Cl": 2.74, "Rb–Cl": 3.23}, "neighbours": {"Rb": "6 Cl at 3.23 Å [RbCl₆ octahedron, angles 83 to 104°]", "Na": "6 Cl at 2.74 Å [NaCl₆ octahedron, angles 73 to 98°]", "Pt": "6 Cl at 2.33 Å [PtCl₆ octahedron]", "Cl": "1 Pt at 2.33 Å, 1 Na at 2.74 Å and 1 Rb at 3.23 Å"}, "shortest_distances_of_other_pairs_Å": {"Na–Pt": 3.87}, "lowest_mixture_of_other_formulas": [{"formula": "Na2PtCl6", "space_group": "P2_1/c", "share_of_atoms": 0.5, "formation_energy_eV_per_atom": -1.381, "structure_is_from": "Alexandria"}, {"formula": "Rb2PtCl6", "space_group": "Fm-3m", "share_of_atoms": 0.5, "formation_energy_eV_per_atom": -1.555, "structure_is_from": "the Materials Project"}], "energy_above_that_mixture_meV_per_atom": 85}, "structure": {"cell": {"a": 6.702, "c": 6.893}, "sites": [["Rb", "1a", 0, 0, 0], ["Na", "1d", "1/3", "2/3", 0.5], ["Pt", "1f", "2/3", "1/3", 0.5], ["Cl", "6l", 0.3882, 0.0467, 0.6972]], "relaxed_in": "r²SCAN+rVV10", "before_relaxation": {"source": "a calculated one from the Alexandria database", "space_group": "P312", "cell": {"a": 6.897, "c": 7.039}, "sites": [["Rb", "1a", 0, 0, 0], ["Na", "1d", "1/3", "2/3", 0.5], ["Pt", "1f", "2/3", "1/3", 0.5], ["Cl", "6l", 0.3935, 0.051, 0.6939]]}}, "notes_on_the_results": {"notes": ["Through its 6 Cl, Na shares edges with 3 Pt. Through its 6 Cl, Pt shares edges with 3 Na. That count leaves out Rb.", "No moments survive from a start with parallel spins.", "The band gap is indirect, from M to a point near k = (0.67, −0.33, 0.22). The least direct gap lies at L. Here k is in the reciprocal axes of the conventional cell."], "on_the_method": {"known_error": "On compounds with a large volume per atom in our tests, it missed measured formation enthalpies by 0.06 eV per atom and volumes by 1.7% on average. Its competing phases and elements may have used any of our builds. Put on one zero, their energies agreed within 0.13 meV per atom in nine of ten, but about one magnetic run in fifty ended in another state."}}, "run_times": {"relaxation_and_ground_state": ["The learned potential PET-MAD, first guess at the structure, which DFT may not use (9 atoms): 10 s on 4 vCPUs (AMD EPYC).", "r²SCAN+rVV10 single point, 3 runs (9 atoms): from 10 s (3×3×3 k-mesh) to 24 s (4×4×4 k-mesh, spin-polarised) on 4 vCPUs (Intel Xeon), summing to 55 s.", "r²SCAN+rVV10 relaxation (9 atoms, 4×4×4 k-mesh, 6 steps): 28 s on 4 vCPUs (Intel Xeon).", "r²SCAN+rVV10 single point with band energies, 2 runs (9 atoms, 4×4×4 k-mesh): 20 s (bands at 20 k-points) and 30 s (bands at 36 k-points) on 4 vCPUs (Intel Xeon).", "r²SCAN+rVV10+SOC single point with band energies, 2 runs (9 atoms, 3×3×3 k-mesh): 13 s (with a search for the band edges over many further k-points) and 15 s (bands at 8 k-points) on 16 vCPUs (Intel Xeon).", "Together these used 17 vCPU-minutes."]}}